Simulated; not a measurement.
{"formula": "CaIn", "space_group": "Pm-3m", "property": "surface energy and work function", "of": {"face": "(1 0 0)", "termination": "half a plane of Ca, with In at 1.92 Å beneath it as cut"}, "method": {"name": "r²SCAN on a slab", "program": "dft", "known_error": "In our r²SCAN tests, work functions were 0.2 eV too low on average and up to 0.7 (37 faces of 16 crystals), and five elements' mean surface energies within 21% of measurement; compounds' are untested."}, "notes": ["The surface stress is rough: in our test on one face of a metal, it went from 0.8 to 1.9 N/m with the mesh and the thickness.", "The cut leaves half of one plane on each side, and a face that ends in a whole plane can have very different values.", "The cut breaks 27.1 Ca–In (3.32 Å) and 13.6 Ca–Ca (3.84 Å) bonds per nm², for the two new faces together.", "The slab is bare and stoichiometric. A learned potential (PET-OMat) chose its cut and starting positions, from which r²SCAN relaxed it. A reconstruction may have been missed, and no other thickness was tried.", "The remaining notes are on the crystal's structure and ground state.", "A real form can lie above another if it is made at high pressure or temperature. DFT can also misrank two forms, as r²SCAN puts rutile above anatase, and hcp Co above bcc."], "caution": "The crystal's structure or ground state is in some doubt; see the notes after the results.", "values": {"surface_energy_J_per_m2": 1.01, "work_function_eV": 2.72, "tensile_surface_stress_averaged_over_directions_N_per_m": 0.6, "outer_atoms_move_out_from_slab_middle_A": {"Ca": 0.02}}, "structure": {"cell": {"a": 3.839}, "sites": [["Ca", "1a", 0, 0, 0], ["In", "1b", 0.5, 0.5, 0.5]], "relaxed_in": "r²SCAN", "starting_structure": "a calculated one from the Materials Project", "slab": {"atoms": 16, "thickness_A": 15.4, "surface_cell": {"a": 3.84, "b": 7.68, "gamma": 90.0}}}, "ground_state": {"method": "r²SCAN", "program": "dft", "energy_above_hull_meV_per_atom": 7, "magnetic_order": "none"}, "notes_on_the_results": {"notes": ["Another cut of this face gives 0.91 J/m², as the mean of its two sides.", "The remaining notes are on the crystal's structure and ground state.", "The crystal lies 7 meV per atom above another structure of this formula, one from the Materials Project in space group I4/mmm."]}, "run_times": {"this_property": ["The learned potential PET-OMat, first guess at the structure, which DFT may not use (2 atoms): 10 s on 4 vCPUs (AMD EPYC).", "The learned potential PET-OMat, screening and relaxations of candidate slabs, 3 runs (at most 112 atoms): from 16 s (1 face) to 2.1 min (8 faces) on 16 vCPUs, summing to 2.8 min.", "r²SCAN relaxation in a fixed cell (12 atoms, 70 k-points, cell with vacuum, 4 steps): 31 s on 4 vCPUs (AMD EPYC).", "r²SCAN single point, 2 runs: 11 s (2 atoms, 3,600 k-points) and 38 s (12 atoms, 150 k-points, cell with vacuum) on 4 vCPUs.", "r²SCAN relaxation in a fixed cell (8 atoms, 100 k-points, cell with vacuum, 4 steps): 69 s on 4 vCPUs (Intel Xeon).", "r²SCAN relaxation in a fixed cell, 3 runs (cell with vacuum): from 12 s (14 atoms, 49 k-points, 4 steps) to 68 s (28 atoms, 28 k-points, 5 steps) on 16 vCPUs (Intel Xeon), summing to 97 s.", "r²SCAN single point, 6 runs: from 11 s (2 atoms, 3,825 k-points) to 42 s (14 atoms, 100 k-points, cell with vacuum) on 4 vCPUs (Intel Xeon), summing to 2.7 min.", "r²SCAN single point, 2 runs (cell with vacuum): 20 s (16 atoms, 120 k-points) and 55 s (28 atoms, 60 k-points) on 16 vCPUs (Intel Xeon).", "Together these used 1.9 vCPU-hours.", "These runs were for 5 cuts of its faces together."]}}